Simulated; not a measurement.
{"formula": "K3B6O10Cl", "space_group": "R3m", "property": "relaxed structure and ground state", "method": {"name": "BEEF-vdW", "program": "VASP 6.6.1", "in_general": "The crystal is relaxed with density functional theory in VASP, a plane-wave PAW code, using BEEF-vdW, a nonlocal van der Waals functional that was trained on molecules, solids and surfaces, with spin. DFT starts from a learned potential's guess (PET-MAD or PET-OMat) where that lies near the starting structure, and from the starting structure too where the guess goes far. A few collinear magnetic orders are tried wherever a moment survives, and the relaxation keeps the starting symmetry unless such an order lowers it. All this is at 0 K, for perfectly ordered crystals, without zero-point energy, spin–orbit coupling or a Hubbard U. VASP gives the energies, forces and stresses, and our own optimiser moves the atoms and the cell, with the stress corrected for the finite cutoff."}, "values": {"volume_Å3_per_atom": 13.59, "density_g_per_cm3": 2.31, "formation_energy_eV_per_atom": -2.381, "band_gap_eV": 5.48, "least_direct_gap_eV": 5.48, "magnetic_order": "none"}, "structure": {"cell": {"a": 10.204, "c": 9.041}, "sites": [["K", "9b", 0.1548, 0.8452, 0], ["B", "9b", 0.1493, 0.8507, 0.5552], ["B", "9b", 0.2458, 0.7542, 0.3384], ["O", "3a", 0, 0, 0.6675], ["O", "9b", 0.2207, 0.7793, 0.4926], ["O", "18c", 0.1009, 0.4335, 0.2593], ["Cl", "3a", 0, 0, 0.2064]], "relaxed_in": "BEEF-vdW", "starting_structure": "a measured one from the Crystallography Open Database", "before_relaxation": {"space_group": "R3m", "cell": {"a": 10.062, "c": 8.836}, "sites": [["K", "9b", 0.1538, 0.8462, 0], ["B", "9b", 0.1508, 0.8492, 0.5546], ["B", "9b", 0.2459, 0.7541, 0.336], ["O", "3a", 0, 0, 0.6602], ["O", "9b", 0.2232, 0.7768, 0.4936], ["O", "18c", 0.0991, 0.4316, 0.2577], ["Cl", "3a", 0, 0, 0.2112]]}}, "measured": ["Measured at an unlisted temperature: a = 10.062 Å and c = 8.836 Å (Wu et al., Journal of the American Chemical Society, 2011; COD 4106144). The relaxed volume is 5.2% larger. In the measured cell, the relaxed fractional coordinates put every atom within 0.06 Å of its measured place."], "notes_on_the_results": {"notes": ["Relaxed K₃B₆O₁₀Cl: space group R3m, 20 atoms in the primitive cell, 13.59 Å³ per atom, 2.31 g/cm³", "Neighbours: K has 6 O (2 at 2.82, 2 at 2.84 and 2 at 2.91 Å) and 2 Cl at 3.31 and 3.36 Å. B1 has 3 O (2 at 1.37 and 1 at 1.38 Å). B2 has 4 O (1 at 1.46, 2 at 1.47 and 1 at 1.55 Å). O1 has 3 B at 1.55 Å. O2 and O3 have 2 B at 1.37 to 1.47 Å (125 to 132° apart) and 2 K at 2.82 to 2.91 Å. Cl has 6 K (3 at 3.31 and 3 at 3.36 Å). The shortest K–B distance is 3.19 Å.", "Formation energy: −2.381 eV per atom, from bcc K (space group Im-3m), α-rhombohedral B (space group R-3m), O₂ molecules and Cl₂ molecules.", "Magnetism: no moments survive from a start with parallel spins.", "Band gap (BEEF-vdW): 5.48 eV, direct, at Γ."]}, "run_times": {"this_calculation": ["VASP, BEEF-vdW single point, 2 runs (20 atoms): 37 s (3×3×3 k-mesh, spin-polarised, light settings) and 59 s (100 k-points) on 32 vCPUs (AMD EPYC).", "The learned potential PET-OMat, finite-difference Hessian to precondition DFT's relaxation (20 atoms): 12 s on 4 vCPUs (Intel Xeon).", "VASP, BEEF-vdW relaxation (20 atoms, 3×3×3 k-mesh, 5 steps): 2.3 min on 32 vCPUs (AMD EPYC).", "VASP, BEEF-vdW single point with band energies (20 atoms, 54 k-points, bands at 42 k-points): 93 s on 32 vCPUs (AMD EPYC).", "Together these used 2.9 vCPU-hours."]}}